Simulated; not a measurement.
{"formula": "YAgMgF6", "space_group": "P4_2nm", "property": "Raman spectrum", "method": {"name": "harmonic modes at Γ, from force constants, Born charges and Raman tensors by perturbation theory in r²SCAN, with Placzek's formula for a powder's areas at 532 nm and 300 K, off resonance", "program": "The DFT code, with our own scripts for the modes, their symmetries and their areas", "known_error": "In our tests on 40 insulators, half of 110 measured Raman lines were met within 1.4%, and nine in ten within 7%; the line of largest area was the one that is measured strongest in 8 of 10 crystals (whose spectra we took from memory), and no efficiency was set against a measured one."}, "notes": ["Strongest means of largest area. Widths aren't calculated, and a narrow line may stand taller.", "Only a few kinds of bond are examined in naming a mode's motion, so it may also stretch others.", "Stability away from Γ wasn't calculated.", "The remaining notes are on the crystal's structure and ground state.", "r²SCAN puts Cu's and Ag's filled d levels too high, so such a compound's gap is typically 1 to 2 eV too narrow, and can close."], "caution": "Some of these results are doubtful; see the notes after them.", "structure": {"cell": {"a": 5.111, "c": 10.054}, "sites": [["Ag", "2a", 0, 0, 0], ["Y", "2a", 0, 0, 0.3283], ["Mg", "2a", 0, 0, 0.6669], ["F", "4c", 0.1736, 0.1736, 0.5092], ["F", "4c", 0.2011, 0.2011, 0.8031], ["F", "4c", 0.2267, 0.2267, 0.1856]], "relaxed_in": "r²SCAN", "starting_structure": "a calculated one from the Alexandria database"}, "values": {"lines_allowed_by_symmetry": 34, "strongest_line_cm-1": 214, "strongest_line_percent_of_area": 19, "strongest_line_efficiency_1e-9_per_cm_per_sr": 4.4, "total_efficiency_1e-9_per_cm_per_sr": 23, "lines": [{"frequency_cm-1": 28, "symmetry": "B1", "area_percent_of_strongest": null, "kinetic_energy_and_motion": "F 100%"}, {"frequency_cm-1": 33, "symmetry": "E", "area_percent_of_strongest": null, "kinetic_energy_and_motion": "Ag 72%, Y 15%"}, {"frequency_cm-1": 63, "symmetry": "E", "area_percent_of_strongest": 6, "kinetic_energy_and_motion": "F 49%, Y 32%"}, {"frequency_cm-1": 75, "symmetry": "B2", "area_percent_of_strongest": 4, "kinetic_energy_and_motion": "Ag 76%"}, {"frequency_cm-1": 95, "symmetry": "E", "area_percent_of_strongest": 13, "kinetic_energy_and_motion": "Ag 57%, F 32%"}, {"frequency_cm-1": 123, "symmetry": "E", "area_percent_of_strongest": 32, "kinetic_energy_and_motion": "F 68%, Y 17%"}, {"frequency_cm-1": 125, "symmetry": "A1", "area_percent_of_strongest": 47, "kinetic_energy_and_motion": "Ag 65%, Y 19%"}, {"frequency_cm-1": 138, "symmetry": "B1", "area_percent_of_strongest": 9, "kinetic_energy_and_motion": "F 100%"}, {"frequency_cm-1": 148, "symmetry": "B2", "area_percent_of_strongest": 2, "kinetic_energy_and_motion": "Y 59%, F 26%"}, {"frequency_cm-1": 155, "symmetry": "E", "area_percent_of_strongest": 10, "kinetic_energy_and_motion": "F 77%, Y 18%"}, {"frequency_cm-1": 175, "symmetry": "E", "area_percent_of_strongest": 3, "kinetic_energy_and_motion": "F 69%, Y 28%"}, {"frequency_cm-1": 214, "symmetry": "E", "area_percent_of_strongest": 100, "kinetic_energy_and_motion": "F 93%"}, {"frequency_cm-1": 217, "symmetry": "B2", "area_percent_of_strongest": 2, "kinetic_energy_and_motion": "F 71%, Mg 25%"}, {"frequency_cm-1": 235, "symmetry": "E", "area_percent_of_strongest": 3, "kinetic_energy_and_motion": "F 88%"}, {"frequency_cm-1": 237, "symmetry": "A1", "area_percent_of_strongest": 2, "kinetic_energy_and_motion": "F 68%, Y 28%"}, {"frequency_cm-1": 242, "symmetry": "B1", "area_percent_of_strongest": 42, "kinetic_energy_and_motion": "F 100%"}, {"frequency_cm-1": 256, "symmetry": "E", "area_percent_of_strongest": 9, "kinetic_energy_and_motion": "F 73%"}, {"frequency_cm-1": 264, "symmetry": "A1", "area_percent_of_strongest": 20, "kinetic_energy_and_motion": "F 97%"}, {"frequency_cm-1": 268, "symmetry": "B2", "area_percent_of_strongest": "<1", "kinetic_energy_and_motion": "F 85%"}, {"frequency_cm-1": 327, "symmetry": "E", "area_percent_of_strongest": "<1", "kinetic_energy_and_motion": "F 76%, Mg 17%"}, {"frequency_cm-1": 335, "symmetry": "A1", "area_percent_of_strongest": 2, "kinetic_energy_and_motion": "F 68%, Y 18%"}, {"frequency_cm-1": 335, "symmetry": "E", "area_percent_of_strongest": 1, "kinetic_energy_and_motion": "Mg 59%, F 32%"}, {"frequency_cm-1": 337, "symmetry": "B2", "area_percent_of_strongest": 15, "kinetic_energy_and_motion": "F 87%"}, {"frequency_cm-1": 363, "symmetry": "E", "area_percent_of_strongest": 2, "kinetic_energy_and_motion": "F 46%, Mg 35%, Y 18%"}, {"frequency_cm-1": 366, "symmetry": "A1", "area_percent_of_strongest": 2, "kinetic_energy_and_motion": "Mg 51%, F 48%; stretches Mg–F"}, {"frequency_cm-1": 403, "symmetry": "B2", "area_percent_of_strongest": 16, "kinetic_energy_and_motion": "F 99%"}, {"frequency_cm-1": 405, "symmetry": "A1", "area_percent_of_strongest": 52, "kinetic_energy_and_motion": "F 88%"}, {"frequency_cm-1": 415, "symmetry": "E", "area_percent_of_strongest": 15, "kinetic_energy_and_motion": "F 75%, Mg 17%; stretches Mg–F"}, {"frequency_cm-1": 429, "symmetry": "A1", "area_percent_of_strongest": 16, "kinetic_energy_and_motion": "F 87%; stretches Mg–F"}, {"frequency_cm-1": 443, "symmetry": "B2", "area_percent_of_strongest": "<1", "kinetic_energy_and_motion": "F 65%, Mg 26%; stretches Mg–F"}, {"frequency_cm-1": 448, "symmetry": "E", "area_percent_of_strongest": 14, "kinetic_energy_and_motion": "F 74%, Mg 22%; stretches Mg–F"}, {"frequency_cm-1": 462, "symmetry": "B2", "area_percent_of_strongest": 2, "kinetic_energy_and_motion": "F 80%"}, {"frequency_cm-1": 504, "symmetry": "A1", "area_percent_of_strongest": 73, "kinetic_energy_and_motion": "F 97%; stretches Mg–F"}, {"frequency_cm-1": 538, "symmetry": "B2", "area_percent_of_strongest": "<1", "kinetic_energy_and_motion": "F 75%, Mg 19%; stretches Mg–F"}], "optical_modes_by_where_symmetry_allows_them": {"Raman": "3B1 + 9B2", "Raman and infrared": "8A1 + 14E", "neither Raman nor infrared": "3A2"}, "mean_electronic_permittivity": 2.26}, "ground_state": {"method": "r²SCAN", "program": "dft", "energy_above_hull_meV_per_atom": 92, "magnetic_order": "none"}, "notes_on_the_results": {"notes": ["Its lines under 50 cm⁻¹ aren't counted among the strongest, in the shares or in the efficiencies. They lie close to the laser's own line, and their areas go nearly as the inverse square of an unsure frequency. As calculated, and in percent of the strongest line above 50 cm⁻¹, those areas are 7 at 28 and 31 at 33 cm⁻¹.", "The line at 504 cm⁻¹ is 73% as strong as the strongest, so the calculation's error could make them change places.", "For the three strongest lines above 50 cm⁻¹, the sites with at least 15% of the kinetic energy are: F2 (83%) in the E line at 214 cm⁻¹; F2 (53%) and F3 (36%) in the A1 line at 504 cm⁻¹; F1 (43%), F2 (25%) and F3 (20%) in the A1 line at 405 cm⁻¹. An element's sites are numbered in the structure's order.", "Polar modes are given at their transverse frequencies, with only the Raman area that is scattered within about 15 cm⁻¹ of those. Their longitudinal and oblique waves scatter at other frequencies, up to 545 cm⁻¹, and are left out of the lines, the total and the shares."]}, "run_times": {"this_property": ["r²SCAN DFPT Γ-point phonons, permittivity and Born charges with their ground state (18 atoms, 75 k-points, further k-points of its own for the field's response): 54 s on 16 vCPUs (AMD EPYC).", "r²SCAN DFPT Raman tensors and χ⁽²⁾ with their ground state (18 atoms, 18 k-points, 75-point k-mesh for the density and further k-points of its own for the field's response): 2.1 min on 16 vCPUs (Intel Xeon).", "Together these used 48 vCPU-minutes."]}}